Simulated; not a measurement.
{"formula": "K3La3HfS8", "space_group": "R-3m", "property": "orbital make-up of the electronic states", "method": {"name": "r²SCAN+rVV10, with Löwdin's projections of the states", "program": "our DFT code", "known_error": "In our tests on 61 crystals, our DFT code and VASP agreed within 0.05 eV on a centre and 1 point on a share nine times in ten, but another choice of orbitals often changes a share by 10 to 60% of itself, and typically moves a centre by 0.1 eV, or by 0.3 for an early metal's d and 0.7 for a metal's p."}, "notes": ["Our DFT code projects the states on free atoms' orbitals, made orthogonal by Löwdin's method, and our own script averages over energy, so counts and shares are approximate.", "A shell's centre is the mean energy of the middle 80% of its filled states, over all its element's atoms, and its marks are the means around their 10% and 90% points. Its count includes its share of the bonds, so a formally empty shell has one too.", "Energies are from the valence-band top, and states are counted down to −12 eV, or −17 for K 3p, La 5d, Hf 5d and S 3p. A shell may have gaps between its marks, so its centre is a mean and needn't be a level. Weight in a distant band can pull a mark far out, and the centre too.", "The shares of the highest filled and the lowest empty state are means over any states that are degenerate with them. Those within 0.3 eV can differ, since a flatter band nearby can outweigh that state.", "The rest of the states lies in shells that aren't named, such as most elements' outer s, or in no orbital, as between the atoms. Most metals' empty p shells aren't projected on, so their neighbours' counts and shares take in part of that weight.", "The d shell of La is wide enough to take in part of the neighbours' states, so its weight in the filled states can be too high.", "The f shell of La is empty in the free atom, so its count is mixed in from other states, and its weight in the filled states depends much on the projection.", "These states are calculated without spin–orbit coupling, which would split Hf 5d.", "The remaining notes are on the crystal's structure and ground state.", "The gap in r²SCAN+rVV10 is typically 20 to 30% too narrow, by our tests."], "values": {"filled_shells": {"K 3p": {"electrons_per_atom": 6.0, "centre_eV": -12.47, "lower_mark_eV": -12.6, "upper_mark_eV": -12.2}, "La 5d": {"electrons_per_atom": 1.7, "centre_eV": null, "lower_mark_eV": null, "upper_mark_eV": -0.8}, "La 4f": {"electrons_per_atom": 0.2, "centre_eV": -0.72, "lower_mark_eV": -3.9, "upper_mark_eV": -0.1}, "Hf 5d": {"electrons_per_atom": 2.5, "centre_eV": null, "lower_mark_eV": null, "upper_mark_eV": -1.3}, "S 3p": {"electrons_per_atom": 4.9, "centre_eV": -1.25, "lower_mark_eV": -2.4, "upper_mark_eV": -0.2}}, "shares_within_0.3_eV_of_the_valence_band_top_percent": {"S 3p": 91, "La 4f": 3, "La 5d": 2, "the rest": 3}, "shares_within_0.3_eV_of_the_conduction_band_bottom_percent": {"La 5d": 53, "Hf 5d": 24, "S 3p": 12, "La 4f": 2, "the rest": 10}, "shares_of_the_highest_filled_state_percent": {"S 3p": 92, "La 4f": 6, "the rest": 2}, "shares_of_the_lowest_empty_state_percent": {"La 5d": 56, "Hf 5d": 23, "S 3p": 10, "the rest": 11}}, "structure": {"cell": {"a": 8.288, "c": 22.039}, "sites": [["K", "9d", 0.5, 0, 0.5], ["La", "9e", 0.5, 0, 0], ["Hf", "3a", 0, 0, 0], ["S", "6c", 0, 0, 0.262], ["S", "18h", 0.1501, 0.8499, 0.0653]], "relaxed_in": "r²SCAN+rVV10", "starting_structure": "a calculated one from the Alexandria database"}, "ground_state": {"method": "r²SCAN+rVV10", "program": "our DFT code", "energy_above_hull_meV_per_atom": 32, "magnetic_order": "none"}, "notes_on_the_results": {"notes": ["Part of La 5d lies far down, among the s bands, which pull its lower mark down to −10.9 eV, and can pull its centre too, which comes out at −2.73 eV, so neither is given as a value.", "Part of Hf 5d lies far down, among the s bands, which pull its lower mark down to −10.3 eV, and can pull its centre too, which comes out at −2.70 eV, so neither is given as a value.", "The highest energy at which K 3p holds most of the states is −12.33 eV, and the next band begins 0.60 eV above that."]}, "run_times": {"this_property": ["Our DFT code, r²SCAN+rVV10 single point with density of states (15 atoms, 4×4×4 k-mesh, 8×8×8 k-mesh for the density of states): 22 s on 16 vCPUs (Intel Xeon)."]}}